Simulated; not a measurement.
{"formula": "Y3As2Te", "space_group": "P-3m1", "property": "surface energy and work function", "of": {"face": "(1 0 -1 0)", "termination": "Y (out of YAs), with As (out of YAs) at 1.20 Å and YTe at 2.40 Å beneath it as cut"}, "method": {"name": "r²SCAN+rVV10 on a slab", "program": "dft", "known_error": "In our r²SCAN tests, work functions were 0.2 eV too low on average and up to 0.7 (37 faces of 16 crystals), and five elements' mean surface energies within 21% of measurement; compounds' are untested."}, "notes": ["The surface stress is rough: in our test on one face of a metal, it went from 0.8 to 1.9 N/m with the mesh and the thickness.", "The cut isn't flat, but goes round some atoms.", "The cut breaks 9.3 Y–As (2.83 to 2.92 Å) and 9.3 Y–Te (3.14 Å) bonds per nm², for the two new faces together.", "The slab is bare and stoichiometric. A learned potential (PET-OMat) chose its cut and starting positions, from which r²SCAN+rVV10 relaxed it. A reconstruction may have been missed, and no other thickness was tried.", "The values leave out spin–orbit coupling."], "structure": {"cell": {"a": 4.162, "c": 10.361}, "sites": [["Y", "1a", 0, 0, 0], ["Y", "2d", "1/3", "2/3", 0.3051], ["As", "2d", "1/3", "2/3", 0.8398], ["Te", "1b", 0, 0, 0.5]], "relaxed_in": "r²SCAN+rVV10", "starting_structure": "a calculated one from the Open Quantum Materials Database", "slab": {"atoms": 24, "thickness_A": 14.4, "surface_cell": {"a": 4.16, "b": 10.36, "gamma": 90.0}}}, "values": {"surface_energy_J_per_m2": 1.42, "work_function_eV": 2.96, "tensile_surface_stress_averaged_over_directions_N_per_m": 0.3, "outer_atoms_move_out_from_slab_middle_A": {"Y": -0.36}}, "ground_state": {"method": "r²SCAN+rVV10", "program": "dft", "energy_above_hull_meV_per_atom": 1, "magnetic_order": "none"}, "run_times": {"this_property": ["The learned potential PET-OMat, first guess at the structure, which DFT may not use (6 atoms): 10 s on 4 vCPUs (AMD EPYC).", "The learned potential PET-OMat, screening and relaxations of candidate slabs, 3 runs (at most 112 atoms): from 22 s (1 face) to 2.2 min (13 faces) on 16 vCPUs (AMD EPYC), summing to 3.1 min.", "r²SCAN+rVV10 relaxation in a fixed cell, 3 runs (cell with vacuum, 4 steps): from 30 s (30 atoms, 27 k-points) to 45 s (24 atoms, 36 k-points) on 16 vCPUs (AMD EPYC), summing to 1.8 min.", "r²SCAN+rVV10 single point, 6 runs: from 20 s (6 atoms, 1,404 k-points) to 55 s (24 atoms, 78 k-points, cell with vacuum) on 16 vCPUs (AMD EPYC), summing to 3.4 min.", "Together these used 2.2 vCPU-hours.", "These runs were for 3 cuts of its faces together."]}}